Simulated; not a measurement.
{"formula": "TaAsO4", "space_group": "C2/m", "property": "orbital make-up of the electronic states", "method": {"name": "r²SCAN+rVV10, with Löwdin's projections of the states", "program": "our DFT code", "known_error": "In our tests on 61 crystals, our DFT code and VASP agreed within 0.05 eV on a centre and 1 point on a share nine times in ten, but another choice of orbitals often changes a share by 10 to 60% of itself, and typically moves a centre by 0.1 eV, or by 0.3 for an early metal's d and 0.7 for a metal's p."}, "notes": ["Our DFT code projects the states on free atoms' orbitals, made orthogonal by Löwdin's method, and our own script averages over energy, so counts and shares are approximate.", "A shell's centre is the mean energy of the middle 80% of its filled states, over all its element's atoms, and its marks are the means around their 10% and 90% points. Its count includes its share of the bonds, so a formally empty shell has one too.", "What a shell has below the lowest energy that is counted, as in the 2s bands of N, O and F, is left out, so its count can be short.", "Energies are from the valence-band top, and states are counted down to −12 eV, or −17 for As 4s. A shell may have gaps between its marks, so its centre is a mean and needn't be a level. Weight in a distant band can pull a mark far out, and the centre too.", "The shares of the highest filled and the lowest empty state are means over any states that are degenerate with them. Those within 0.3 eV can differ, since a flatter band nearby can outweigh that state.", "The rest of the states lies in shells that aren't named, such as most elements' outer s, or in no orbital, as between the atoms. Most metals' empty p shells aren't projected on, so their neighbours' counts and shares take in part of that weight.", "These states are calculated without spin–orbit coupling, which would split Ta 5d.", "The remaining notes are on the crystal's structure and ground state.", "In a wide-gap oxide of Ti, V, Nb, Ta, Mo or W, the gap in r²SCAN+rVV10 is typically 0 to 15% below the measured edge of absorption, by our tests."], "structure": {"cell": {"a": 7.962, "b": 6.381, "c": 6.88, "beta": 107.61}, "sites": [["Ta", "4i", 0.1964, 0, 0.0593], ["As", "4i", 0.3386, 0, 0.6836], ["O", "4i", 0.0103, 0, 0.1843], ["O", "4i", 0.4352, 0, 0.2608], ["O", "8j", 0.1935, 0.3135, 0.1295]], "relaxed_in": "r²SCAN+rVV10", "starting_structure": "a calculated one from the Alexandria database"}, "values": {"filled_shells": {"Ta 5d": {"electrons_per_atom": 2.3, "centre_eV": -4.14, "lower_mark_eV": -6.4, "upper_mark_eV": -1.7}, "As 4s": {"electrons_per_atom": 1.4, "centre_eV": -6.51, "lower_mark_eV": -9.9, "upper_mark_eV": -0.4}, "As 4p": {"electrons_per_atom": 1.7, "centre_eV": -3.57, "lower_mark_eV": -6.1, "upper_mark_eV": -0.5}, "O 2p": {"electrons_per_atom": 4.9, "centre_eV": -2.91, "lower_mark_eV": -6.3, "upper_mark_eV": -0.7}}, "shares_within_0.3_eV_of_the_valence_band_top_percent": {"O 2p": 66, "As 4p": 15, "As 4s": 14, "Ta 5d": 2, "the rest": 2}, "shares_within_0.3_eV_of_the_conduction_band_bottom_percent": {"Ta 5d": 43, "As 4p": 34, "O 2p": 12, "As 4s": 1, "the rest": 10}, "shares_of_the_highest_filled_state_percent": {"O 2p": 65, "As 4s": 16, "As 4p": 15, "Ta 5d": 2, "the rest": 2}, "shares_of_the_lowest_empty_state_percent": {"As 4p": 47, "Ta 5d": 29, "O 2p": 13, "the rest": 10}}, "ground_state": {"method": "r²SCAN+rVV10", "program": "our DFT code", "energy_above_hull_meV_per_atom": 43, "magnetic_order": "none"}, "notes_on_the_results": {"notes": ["The remaining notes are on the crystal's structure and ground state.", "Another structure of this formula, one built by analogy with a form of BiTaO₄, in space group P-1, lies 18 meV per atom below the crystal."]}, "run_times": {"this_property": ["Our DFT code, r²SCAN+rVV10 single point with density of states (12 atoms, 100 k-points, 1,296-point k-mesh for the density of states): 21 s on 16 vCPUs (AMD EPYC)."]}}